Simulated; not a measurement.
{"formula": "Co20Al3B6", "space_group": "Fm-3m", "property": "thermal expansion", "method": {"name": "the quasi-harmonic approximation to first order (Grüneisen's relation), by finite displacements in r²SCAN", "program": "The DFT code for the forces and stresses, with our own scripts for the phonons and their sums", "known_error": "In our test of r²SCAN on 24 metals, mostly elements, the mean coefficient near 300 K was typically 10% from the measured one, and nine in ten were within 27%."}, "notes": ["The phonons are frozen waves at one special wavevector, in a supercell of 58 atoms, with the crystal pulled and pushed by up to 0.8%.", "The modes and the stiffness are kept as at 0 K, so above 300 K a real crystal's coefficient usually rises further than these do.", "The full quasi-harmonic approximation, which lets the crystal soften as it swells, is no surer than the first order. Here the full approximation takes each frequency as a straight line in the strain. In our test on seven cubic crystals, a fifth to a third of its rise over the first-order value came from that simplification.", "In our test, a finer set of wavevectors typically moved the Grüneisen parameter of a group of modes by under 0.1, but by up to 0.4, and its mean frequency by up to 6%.", "The listed modes are at the volume of 0 K, and their Grüneisen parameters are for pressure from all sides. A single mode's is less sure than a group's, above all at a low frequency.", "Left out are defects, melting and other changes of phase, and any anharmonicity beyond the modes' shift with strain.", "The spins are held in their order of 0 K at every temperature, so the change of volume as that order is lost, as in Invar, is left out too, as is their heat capacity.", "In our test of r²SCAN on magnetic metals, the mean coefficient was 1% too high for Fe, 18% too high for Co, 19% too low for Ni (against values from memory), and 2.4 times the measured one for Cr, which is near its Néel point.", "A mean coefficient is over the directions, and at one temperature unless a range is named. The bulk moduli are Reuss's bound. Those at 0 and 300 K are the static lattice's at those temperatures' volumes, so they have only the softening that comes from swelling. The modes are grouped by frequency, and their Grüneisen parameters are weighted by heat capacity. Those, the thermal pressures and any compliances are at the volume of 0 K with zero-point motion, and the mean coefficient is the thermal pressure over three times the modulus there.", "The remaining notes are on the crystal's structure and ground state.", "r²SCAN puts the magnetic metals Cr, Fe and Co too low in energy beside many of their compounds, so one that has been made can seem unstable, most of all where that element is among its competing phases.", "r²SCAN can give a metal moments that are too large, or that the real one lacks, and can choose the wrong order."], "values": {"mean_linear_expansion_at_300_K_1e-6_per_K": 12.3, "mean_linear_expansion_by_temperature_1e-6_per_K": {"100 K": 5.8, "200 K": 10.4, "300 K": 12.3, "400 K": 13.3, "500 K": 13.8, "700 K": 14.4, "1000 K": 14.9, "1300 K": 15.3}, "mean_linear_expansion_from_300_to_1000_K_1e-6_per_K": 14.1, "fully_quasi_harmonic_expansion_at_300_K_1e-6_per_K": 13.2, "electrons_part_of_expansion_1e-6_per_K": 0.3, "mean_gruneisen_parameter_at_300_K": 2.19, "mean_frequency_by_third_of_the_modes_cm-1": {"lowest": 157, "middle": 241, "highest": 450}, "gruneisen_parameter_by_third_of_the_modes": {"lowest": 2.4, "middle": 2.1, "highest": 2.1}, "part_of_mean_expansion_by_third_of_the_modes_1e-6_per_K": {"lowest": 4.9, "middle": 4.1, "highest": 3.0}, "thermal_pressure_at_300_K_MPa_per_K": 8.1, "zero_point_swelling_percent_of_volume": 0.83, "volume_at_300_K_Å3_per_atom": 9.84, "density_at_300_K_g_per_cm3": 7.71, "static_bulk_modulus_GPa": 224, "bulk_modulus_at_0_K_GPa": 218, "bulk_modulus_at_300_K_GPa": 212, "heat_capacity_at_constant_pressure_at_300_K_J_per_K_mol_atoms": 22.2, "specific_heat_at_300_K_J_per_g_K": 0.486, "electrons_part_of_heat_capacity_J_per_K_mol_atoms": 0.6, "calculated_wavevectors": [{"at": "X", "modes_as_cm-1_and_gruneisen_parameter": [[97, 2.3], [109, 2.8], [110, 1.7], [110, 1.7], [111, 2.0], [111, 2.0], [135, 2.9], [135, 2.9], [140, 1.8], [140, 1.8], [145, 3.0], [145, 3.0], [150, 2.2], [153, 2.5], [154, 3.1], [155, 1.8], [167, 2.9], [167, 2.9], [169, 2.3], [182, 2.19], [183, 2.56], [195, 2.38], [195, 2.38], [195, 2.25], [196, 1.83], [198, 1.7], [199, 2.7], [199, 2.52], [200, 2.57], [200, 2.57], [209, 2.49], [209, 2.49], [212, 2.01], [212, 2.3], [212, 2.3], [214, 2.64], [215, 2.38], [216, 2.42], [216, 2.42], [217, 2.14], [223, 1.93], [225, 2.24], [232, 1.99], [236, 2.38], [241, 1.91], [241, 1.91], [241, 1.84], [261, 2.0], [262, 1.96], [262, 1.96], [273, 1.85], [273, 1.85], [275, 2.05], [275, 2.05], [277, 1.7], [283, 2.08], [293, 2.01], [296, 2.0], [296, 1.78], [310, 2.17], [316, 2.21], [316, 2.21], [317, 2.24], [317, 2.24], [321, 2.08], [323, 2.3], [344, 1.81], [344, 1.81], [350, 1.82], [458, 2.59], [472, 2.34], [472, 2.34], [474, 2.34], [483, 2.14], [492, 1.76], [528, 2.27], [532, 2.11], [542, 1.95], [542, 1.95], [556, 1.94], [556, 1.94], [559, 1.9], [559, 1.9], [566, 1.91], [568, 1.87], [568, 1.87], [572, 1.72]]}]}, "structure": {"cell": {"a": 10.398}, "sites": [["Co", "32f", 0.3824, 0.3824, 0.3824], ["Co", "48h", 0, 0.1719, 0.1719], ["Al", "4a", 0, 0, 0], ["Al", "8c", 0.25, 0.25, 0.25], ["B", "24e", 0.2757, 0, 0]], "relaxed_in": "r²SCAN", "starting_structure": "a calculated one from the Materials Project"}, "ground_state": {"method": "r²SCAN", "program": "dft", "energy_above_hull_meV_per_atom": 34, "magnetic_order": "ferromagnetic"}, "notes_on_the_results": {"notes": ["The wavevectors were chosen by the learned potential PET-OMat, which gives 11.0 × 10⁻⁶/K for the mean coefficient at 300 K, on a structure that the potential relaxed and DFT didn't. In our tests on smaller cells such a set typically missed a denser one's mean coefficient by 1%, and one time in ten by 4%.", "No mode at these wavevectors has a negative Grüneisen parameter.", "In DFT the crystal has no imaginary mode at the wavevectors that were calculated for these numbers, near the volume that zero-point motion gives it. The electrons are smeared by 0.25 eV, which can hide an instability that comes from states near the Fermi level. The crystal is stable throughout the zone in the learned potential PET-OMat, on a structure that the potential relaxed and DFT didn't.", "A separate calculation of its harmonic spectrum, by frozen waves, found no imaginary mode at its own wavevectors."]}, "run_times": {"this_property": ["The learned potential PET-OMat, relaxation, and quasi-harmonic phonons in supercells (29-atom unit cell): 3.8 min on 4 vCPUs (AMD EPYC).", "r²SCAN single point, 6 runs (spin-polarised): from 3 s (29 atoms, 5×5×5 k-mesh) to 9 s (58 atoms, 60 k-points) on one H100 GPU, summing to 47 s.", "r²SCAN single point, 11 runs (29 atoms, 5×5×5 k-mesh, spin-polarised): 26 s to 1.8 min each on 4 vCPUs, summing to 9.4 min.", "r²SCAN single point, 11 runs (58 atoms, 60 k-points, spin-polarised): 3.0 to 8.2 min each on 16 vCPUs, summing to 56 min.", "Together these used 16 vCPU-hours and 47 s of an H100."]}}